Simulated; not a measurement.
{"formula": "InV6Se8", "space_group": "P-1", "property": "magnetic ground state among collinear orders", "method": {"name": "r²SCAN", "program": "dft", "known_error": "On insulators without a U in our tests, it told rightly whether a magnet has a net moment or is an antiferromagnet in 124 of 135, missed measured ordered moments by 0.4 μB on average, and gave an order to 9 of 22 that really have none. Its competing phases and elements may have used any of our builds. Put on one zero, their energies agreed within 0.13 meV per atom in nine of ten, but about one magnetic run in fifty ended in another state."}, "notes": ["The moments are spins alone, and a site's is that within a sphere whose radius is about 0.4 of its atom's shortest bond.", "A label such as V1 counts that element's sites, in the structure's order."], "caution": "Some of these results are doubtful; see the notes after them.", "structure": {"cell": {"a": 3.666, "b": 9.735, "c": 9.784, "alpha": 119.62, "beta": 90.22, "gamma": 90.6}, "sites": [["In", "1a", 0, 0, 0], ["V", "2i", 0.2392, 0.49, 0.3609], ["V", "2i", 0.243, 0.6373, 0.124], ["V", "2i", 0.2586, 0.8734, 0.5162], ["Se", "2i", 0.2468, 0.9518, 0.3018], ["Se", "2i", 0.2515, 0.3472, 0.0471], ["Se", "2i", 0.2536, 0.3317, 0.6671], ["Se", "2i", 0.2563, 0.6968, 0.6523]], "relaxed_in": "r²SCAN", "starting_structure": "a calculated one, made by putting other elements into a structure from the Materials Project or the Crystallography Open Database and relaxing it with the learned potential PET-OMat"}, "values": {"magnetic_order": "antiferromagnetic", "kind_of_order_is_decided_in_this_method": true, "net_moment_μB_per_formula_unit": 0.0, "site_moments_μB": {"V1": [1.97, -1.97], "V2": [2.0, -2.0], "V3": [2.01, -2.01], "Se1": [0.05, -0.05]}, "list_of_orders": [{"order": "spins opposed in 2/3 of the V–V pairs at 3.19 Å, all at 3.34 Å, 2/3 at 4.94 Å and all at 7.20 Å", "energy_meV_per_magnetic_atom": -63}, {"order": "spins opposed in 2/3 of the V–V pairs at 3.19 Å, all at 3.34 Å, 2/3 at 4.94 Å and 1/3 at 7.20 Å", "energy_meV_per_magnetic_atom": -57}, {"order": "the ground state's order (spins opposed in 2/3 of the V–V pairs at 3.19 Å, half at 3.34 Å, 1/3 at 4.94 Å and half at 7.20 Å)", "energy_meV_per_magnetic_atom": -53}, {"order": "spins opposed in 2/3 of the V–V pairs at 3.19 Å, 2/3 at 3.34 Å, 2/3 at 4.94 Å and 2/3 at 7.20 Å", "energy_meV_per_magnetic_atom": -45}, {"order": "spins opposed in none of the V–V pairs at 3.19 Å, all at 3.34 Å, none at 4.94 Å and all at 7.20 Å", "energy_meV_per_magnetic_atom": 0}]}, "ground_state": {"method": "r²SCAN", "program": "dft", "energy_above_hull_meV_per_atom": 53}, "notes_on_the_results": {"notes": ["By their coarse meshes of k-points, the list's energies can be several meV off.", "The crystal's relaxation began in space group P-6 with 15 atoms in the primitive cell, and didn't keep that symmetry.", "Spins are parallel out to 3.17 Å, and opposed in all of the V2–V2 pairs at 3.21 Å and in all of the V1–V1 pairs at 3.25 Å.", "This is the lowest state found from 23 collinear starts. The list's distances and energies, per V, are from rougher runs with fewer k-points, on the structure relaxed from parallel spins. With the two compared states relaxed and with the full k-points, this state lies 93 meV per V below the state that parallel spins led to. The order that is lowest in the list was relaxed too, and ended clearly higher. Some spins of a parallel start turned over by themselves, so there is no relaxed parallel state to compare with. The list leaves out further states, from −34 up.", "By our own fit to the orders' energies, the couplings compete. So a non-collinear order, which this search leaves out, may be lower on the undistorted crystal, although this order's distortion can make up for that.", "Calculated moments can open a gap as narrow as this crystal's in one that is really a metal, as r²SCAN's do in TaSe₂, though a real gap may also be wider."]}}